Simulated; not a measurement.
{"formula": "C11H12BrClN2O2", "space_group": "P-1", "property": "spin–orbit splittings at the band edges", "method": {"name": "r²SCAN with spin–orbit coupling", "program": "dft", "known_error": "In our tests on 11 semiconductors with no atom heavier than tellurium, r²SCAN's split-off energies were typically 5% under the measured ones (in Carrier and Wei, arXiv:cond-mat/0403409), while its gaps are usually too narrow, and its spin splittings have had only one test against measurement (Sakano et al., arXiv:1205.3005)."}, "notes": ["The bands, and so the gap, were made self-consistent with spin–orbit coupling, with no atom moved.", "The crystal has an inversion, which with time reversal keeps every level twofold, so no band's spins are split.", "Coordinates of k are in the reciprocal axes of the conventional cell.", "The remaining notes are on the crystal's structure and ground state.", "In a crystal of molecules, the gap in r²SCAN+rVV10 was typically 35 to 45% narrower than by G₀W₀ in our tests."], "caution": "The crystal's structure or ground state is in some doubt; see the notes after the results.", "structure": {"cell": {"a": 6.58, "b": 7.146, "c": 13.924, "alpha": 99.75, "beta": 98.08, "gamma": 105.44}, "sites": [["C", "2i", 0.011, 0.3775, 0.3349], ["C", "2i", 0.1123, 0.3717, 0.7401], ["C", "2i", 0.169, 0.4889, 0.8476], ["C", "2i", 0.2161, 0.1868, 0.9078], ["C", "2i", 0.2114, 0.3841, 0.927], ["C", "2i", 0.2194, 0.6883, 0.566], ["C", "2i", 0.2588, 0.0957, 0.9855], ["C", "2i", 0.2529, 0.4897, 0.0255], ["C", "2i", 0.2617, 0.5446, 0.611], ["C", "2i", 0.2981, 0.2039, 0.0824], ["C", "2i", 0.2978, 0.4011, 0.1036], ["H", "2i", 0.0494, 0.7332, 0.2724], ["H", "2i", 0.0327, 0.1697, 0.4214], ["H", "2i", 0.1417, 0.376, 0.2966], ["H", "2i", 0.1886, 0.1014, 0.8325], ["H", "2i", 0.2254, 0.2888, 0.7239], ["H", "2i", 0.26, 0.9426, 0.97], ["H", "2i", 0.2525, 0.6434, 0.0401], ["H", "2i", 0.2928, 0.7577, 0.5115], ["H", "2i", 0.2889, -0.0146, 0.4117], ["H", "2i", 0.3344, 0.4863, 0.1795], ["H", "2i", 0.3047, 0.1023, 0.5183], ["H", "2i", 0.3808, 0.4665, 0.6064], ["O", "2i", 0.1717, 0.6624, 0.8649], ["O", "2i", 0.207, 0.0479, 0.4536], ["N", "2i", 0.05, 0.7344, 0.6012], ["N", "2i", 0.1146, 0.5041, 0.6719], ["Br", "2i", 0.3559, 0.0764, 0.1876], ["Cl", "2i", 0.4585, 0.7948, 0.3446]], "relaxed_in": "r²SCAN+rVV10", "starting_structure": "a measured one from the Crystallography Open Database"}, "values": {"r²SCAN_gap_without_the_coupling_eV": 3.08, "r²SCAN_gap_with_the_coupling_eV": 3.07, "valence_top_at": "zone-boundary point k = (0.5, 0, −0.5)", "conduction_bottom_at": "zone-boundary point k = (0.5, 0, −0.5)", "valence_spin_splitting_meV": 0, "valence_spin_splitting_coefficient_α_eV_Å": 0, "conduction_spin_splitting_meV": 0, "conduction_spin_splitting_coefficient_α_eV_Å": 0}, "ground_state": {"method": "r²SCAN+rVV10", "program": "dft", "energy_above_hull_meV_per_atom": 255, "magnetic_order": "none"}, "notes_on_the_results": {"notes": ["Without the coupling, neither edge is a threefold level that lies clear of the other bands, so no split-off energy is given.", "The remaining notes are on the crystal's structure and ground state.", "The crystal's relaxation moved far from the starting structure.", "Its volume ends 6% smaller than in the measured structure from which it began. The calculation leaves out thermal and zero-point expansion."]}, "run_times": {"this_property": ["r²SCAN single point, 2 runs (58 atoms): 15 s (18 k-points) and 39 s (80 k-points) on 16 vCPUs (Intel Xeon).", "r²SCAN single point with band energies, 3 runs (58 atoms, 18 k-points): from 23 s (bands at 75 k-points) to 28 s (bands at 87 k-points) on 16 vCPUs (Intel Xeon), summing to 77 s.", "r²SCAN+SOC single point with band energies (58 atoms, 18 k-points, with a search for the band edges over many further k-points): 38 s on 16 vCPUs (AMD EPYC).", "Together these used 45 vCPU-minutes."]}}